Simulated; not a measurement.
{"formula": "FrN4", "space_group": "P6/mmm", "property": "relaxed structure and formation energy", "method": {"name": "r²SCAN+rVV10", "program": "dft", "known_error": "On compounds with a large volume per atom in our tests, it missed measured formation enthalpies by 0.06 eV per atom and volumes by 1.7% on average."}, "notes": ["The values with spin–orbit coupling rest on a further run, with no atom moved and the spins started along c. All the others leave it out.", "The hull is built from a list of measured and predicted phases of these elements, in the same method. Most of those were relaxed by a learned potential and then loosely by DFT, which in a few left the potential's cell as it was.", "The states at the Fermi level are averaged over about 0.1 eV.", "The formation energy is relative to bcc Fr (a calculated form, as the solid has never been made) and N₂ molecules.", "Nearly all the compounds of Fr from which the hull is built are copies of like elements' compounds, so a missing competing phase is likelier than usual.", "r²SCAN makes azides too stable beside N₂. In our tests without dispersion, 11 metal azides all came out below their measured formation enthalpies (Gray and Waddington, 1956, Proc. R. Soc. Lond. A 235, 106), by 0.5 to 1.1 eV for each N₃ group. So an azide can seem stable though the real one would release energy by giving off N₂.", "Francium has no stable isotope, so this crystal is radioactive."], "caution": "Some of these results are doubtful; see the notes after them.", "values": {"formation_energy_eV_per_atom": -0.209, "energy_above_hull_meV_per_atom": 0, "band_gap_eV": 0.0, "states_at_fermi_level_per_eV_per_atom": 0.43, "unenhanced_sommerfeld_coefficient_mJ_per_K2_per_mol_of_atoms": 1.01, "density_g_per_cm3": 4.45, "volume_Å3_per_atom": 20.85, "magnetic_order": "ferromagnetic", "kind_of_order_is_decided_in_this_method": true, "net_moment_μB_per_formula_unit": 0.99, "formation_energy_with_spin_orbit_eV_per_atom": -0.209, "band_gap_with_spin_orbit_eV": 0.0, "states_at_fermi_level_with_spin_orbit_per_eV_per_atom": 0.42, "dimensions_of_bonding": 3, "is_polar": false, "nearest_neighbours_Å": {"N–N": 1.13, "Fr–N": 3.42}, "neighbours": {"Fr": "12 N at 3.42 Å [12 more N at 4.13 Å]", "N": "1 N at 1.13 Å and 3 Fr at 3.42 Å"}, "lowest_mixture_of_other_formulas": [{"formula": "FrN3", "space_group": "I4/mcm", "share_of_atoms": 0.533, "formation_energy_eV_per_atom": -0.207, "structure_is_by_analogy": true}, {"formula": "FrN6", "space_group": "P4/mmm", "share_of_atoms": 0.467, "formation_energy_eV_per_atom": -0.151, "structure_is_by_analogy": true}], "energy_above_that_mixture_meV_per_atom": -28}, "structure": {"cell": {"a": 5.047, "c": 4.725}, "sites": [["Fr", "1a", 0, 0, 0], ["N", "4h", "1/3", "2/3", 0.3805]], "relaxed_in": "r²SCAN+rVV10", "before_relaxation": {"source": "a guess, made by putting other elements into another crystal's structure, with its cell estimated from like compounds, by learned potentials and a fit to DFT's volumes", "space_group": "P2_1/c", "cell": {"a": 4.879, "b": 6.489, "c": 8.394, "beta": 97.39}, "sites": [["Fr", "2a", 0, 0, 0], ["N", "4e", 0.3942, 0.2205, 0.7764], ["N", "4e", 0.4142, 0.7281, 0.8075]]}}, "notes_on_the_results": {"notes": ["DFT reaches this structure both by itself and after a learned potential has taken the relaxation's first steps. No distortion of lower symmetry was looked for, except any that an order of spins or orbitals brings, so the crystal may be unstable against one.", "The crystal's relaxation began in space group P2_1/c with 10 atoms in the primitive cell, and ended within 0.03 Å of the higher symmetry of space group P6/mmm.", "Another structure of this formula, one built by analogy with a form of CsN₄, in space group C2/m, lies 13 meV per atom above the crystal.", "DFT often gives a metal weak moments that the real one lacks, so this one's may not be real."]}, "run_times": {"relaxation_and_ground_state": ["The learned potential PET-MAD, first guess at the structure, which DFT may not use (10 atoms): 15 s on 4 vCPUs (Intel Xeon).", "r²SCAN+rVV10 single point, 3 runs (10 atoms): from 23 s (150 k-points, light settings) to 40 s (48 k-points, spin-polarised) on 4 vCPUs (Intel Xeon), summing to 95 s.", "r²SCAN+rVV10 single point, 12 runs: from 6 s (10 atoms, 150 k-points, spin-polarised, light settings) to 90 s (20 atoms, 84 k-points, spin-polarised, light settings) on 16 vCPUs, summing to 5.0 min.", "r²SCAN+rVV10 relaxation, 8 runs (10 atoms): from 15 s (180 k-points, 2 steps) to 8.4 min (160 k-points, spin-polarised, 32 steps) on 16 vCPUs, summing to 21 min.", "r²SCAN+rVV10 single point with band energies, 2 runs (5 atoms, 840 k-points, spin-polarised): 20 s (bands at 14 k-points) and 24 s (bands at 552 k-points) on 16 vCPUs (Intel Xeon).", "r²SCAN+rVV10 single point with density of states (5 atoms, 192 k-points, 1,536-point k-mesh for the density of states, spin-polarised): 22 s on 16 vCPUs (Intel Xeon).", "r²SCAN+rVV10+SOC single point with density of states (5 atoms, 192 k-points, 1,536-point k-mesh for the density of states): 65 s on 16 vCPUs (Intel Xeon).", "Together these used 7.6 vCPU-hours."]}}